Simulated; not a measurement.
{"formula": "BaAg2Se2", "space_group": "I4/mmm", "property": "relaxed structure and formation energy", "method": {"name": "r²SCAN+rVV10", "program": "dft"}, "notes": ["A learned potential took the relaxation's first steps, and DFT finished it. No distortion of lower symmetry was looked for, except any that an order of spins or orbitals brings, so the crystal may be unstable against one.", "The hull is built from a list of measured and predicted phases of these elements, in the same method. Most of those were relaxed by a learned potential and then loosely by DFT, which in a few left the potential's cell as it was.", "In our tests the cohesive energies of 22 transition metals missed by 0.4 eV per atom on average, and a compound carries its elements' errors in proportion.", "The formation energy is relative to fcc Ag, bcc Ba and trigonal Se.", "r²SCAN+rVV10 puts Cu's and Ag's filled d levels too high, so such a compound's gap is typically 0.6 to 1.1 eV too narrow, and can close."], "values": {"formation_energy_eV_per_atom": -1.038, "energy_above_hull_meV_per_atom": 9, "cohesive_energy_eV_per_atom": 3.83, "band_gap_eV": 1.19, "gap_is_direct": false, "least_direct_gap_eV": 1.31, "density_g_per_cm3": 6.92, "volume_Å3_per_atom": 24.52, "magnetic_order": "none", "dimensions_of_bonding": 3, "is_polar": false, "nearest_neighbours_Å": {"Ag–Se": 2.76, "Ba–Se": 3.41}, "neighbours": {"Ag": "4 Se at 2.76 Å and 4 Ag at 2.94 Å [AgSe₄ tetrahedron, angles 98 to 116°]", "Ba": "8 Se at 3.41 Å [BaSe₈ cube]", "Se": "4 Ag at 2.76 Å and 4 Ba at 3.41 Å"}, "lowest_mixture_of_other_formulas": [{"formula": "BaAg8Se5", "space_group": "P2_1/m", "share_of_atoms": 0.7, "formation_energy_eV_per_atom": -0.454, "structure_is_by_analogy": true}, {"formula": "BaSe", "space_group": "Fm-3m", "share_of_atoms": 0.3, "formation_energy_eV_per_atom": -2.395, "structure_is_from": "the Materials Project"}], "energy_above_that_mixture_meV_per_atom": -1}, "structure": {"cell": {"a": 4.162, "c": 14.152}, "sites": [["Ag", "4d", 0, 0.5, 0.25], ["Ba", "2a", 0, 0, 0], ["Se", "4e", 0, 0, 0.3783]], "relaxed_in": "r²SCAN+rVV10", "before_relaxation": {"source": "a calculated one from the Alexandria database", "space_group": "I4/mmm", "cell": {"a": 4.255, "c": 14.142}, "sites": [["Ag", "4d", 0, 0.5, 0.25], ["Ba", "2a", 0, 0, 0], ["Se", "4e", 0, 0, 0.3784]]}}, "notes_on_the_results": {"notes": ["Through its 4 Se, Ag shares edges with 4 Ag and 4 Ba, and corners with 4 Ag (Ag–Se–Ag 98°) and 8 Ba. Through its 8 Se, Ba shares faces with 4 Ba, edges with 8 Ag and 4 Ba, and corners with 16 Ag.", "The crystal lies 9 meV per atom above another structure of this formula, one built by analogy with a form of BaAg₂Te₂, in space group Pnma. That structure has a formation energy of −1.047 eV per atom and 25.5 Å³ per atom, and is listed with 20 atoms in its primitive cell. On its own mesh of k-points, that structure's gap is 0.7 eV in r²SCAN+rVV10 (a full calculation, which looks between those k-points, may find it up to 1 eV narrower, or closed).", "The relaxed crystal is itself among the listed phases, one built by analogy.", "No moments survive from a start with parallel spins.", "The band gap is indirect, from a point near k = (0.13, 0.13, 1) to Γ. The least direct gap lies at Γ. Here k is in the reciprocal axes of the conventional cell."], "on_the_method": {"known_error": "On compounds with a large volume per atom in our tests, it missed measured formation enthalpies by 0.06 eV per atom and volumes by 1.7% on average. Its competing phases and elements may have used any of our builds. Put on one zero, their energies agreed within 0.13 meV per atom in nine of ten, but about one magnetic run in fifty ended in another state."}}, "run_times": {"relaxation_and_ground_state": ["The learned potential PET-MAD, first guess at the structure, which DFT may not use (5 atoms): 15 s on 4 vCPUs (AMD EPYC).", "r²SCAN+rVV10 single point, 2 runs (5 atoms): 7 s (64 k-points, spin-polarised) and 10 s (400 k-points) on 4 vCPUs (AMD EPYC).", "r²SCAN+rVV10 relaxation (5 atoms, 64 k-points, 5 steps): 9 s on 4 vCPUs (AMD EPYC).", "r²SCAN+rVV10 single point with band energies, 3 runs (5 atoms, 72 k-points): from 6 s (bands at 10 k-points) to 8 s (bands at 54 k-points) on 4 vCPUs (AMD EPYC), summing to 21 s.", "Together these used 4.1 vCPU-minutes."]}}